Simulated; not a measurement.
{"formula": "Ge2SeS", "space_group": "P2_1/m", "property": "orbital make-up of the electronic states", "method": {"name": "r²SCAN+rVV10, with Löwdin's projections of the states", "program": "our DFT code", "known_error": "In our tests on 61 crystals, our DFT code and VASP agreed within 0.05 eV on a centre and 1 point on a share nine times in ten, but another choice of orbitals often changes a share by 10 to 60% of itself, and typically moves a centre by 0.1 eV, or by 0.3 for an early metal's d and 0.7 for a metal's p."}, "notes": ["Our DFT code projects the states on free atoms' orbitals, made orthogonal by Löwdin's method, and our own script averages over energy, so counts and shares are approximate.", "A shell's centre is the mean energy of the middle 80% of its filled states, over all its element's atoms, and its marks are the means around their 10% and 90% points. Its count includes its share of the bonds, so a formally empty shell has one too.", "Energies are from the valence-band top, and states are counted down to −17 eV. A shell may have gaps between its marks, so its centre is a mean and needn't be a level. Weight in a distant band can pull a mark far out, and the centre too.", "The shares of the highest filled and the lowest empty state are means over any states that are degenerate with them. Those within 0.3 eV can differ, since a flatter band nearby can outweigh that state.", "The rest of the states lies in shells that aren't named, such as most elements' outer s, or in no orbital, as between the atoms.", "These states are calculated without spin–orbit coupling, which would split Se 4p.", "The remaining notes are on the crystal's structure and ground state.", "The gap in r²SCAN+rVV10 is typically 20 to 30% too narrow, by our tests."], "values": {"filled_shells": {"Ge 4s": {"electrons_per_atom": 1.8, "centre_eV": -6.88, "lower_mark_eV": -11.5, "upper_mark_eV": -1.1}, "Ge 4p": {"electrons_per_atom": 2.0, "centre_eV": null, "lower_mark_eV": null, "upper_mark_eV": -1.2}, "Se 4p": {"electrons_per_atom": 4.3, "centre_eV": -3.18, "lower_mark_eV": -7.2, "upper_mark_eV": -1.0}, "S 3p": {"electrons_per_atom": 4.4, "centre_eV": -3.57, "lower_mark_eV": -7.6, "upper_mark_eV": -1.2}}, "shares_within_0.3_eV_of_the_valence_band_top_percent": {"Se 4p": 38, "Ge 4s": 24, "S 3p": 21, "Ge 4p": 14, "the rest": 2}, "shares_within_0.3_eV_of_the_conduction_band_bottom_percent": {"Ge 4p": 60, "Se 4p": 9, "Ge 4s": 8, "S 3p": 8, "the rest": 15}, "shares_of_the_highest_filled_state_percent": {"Se 4p": 36, "S 3p": 26, "Ge 4s": 22, "Ge 4p": 12, "the rest": 3}, "shares_of_the_lowest_empty_state_percent": {"Ge 4p": 68, "Ge 4s": 9, "S 3p": 7, "Se 4p": 4, "the rest": 13}}, "structure": {"cell": {"a": 4.499, "b": 3.708, "c": 10.725, "beta": 90.54}, "sites": [["Ge", "2e", 0.1103, 0.25, 0.3669], ["Ge", "2e", 0.3631, 0.25, 0.8847], ["Se", "2e", 0.5082, 0.25, 0.6536], ["S", "2e", 0.9856, 0.25, 0.1462]], "relaxed_in": "r²SCAN+rVV10", "starting_structure": "an ordered model of a disordered alloy, made by putting other elements into a structure from the Materials Project or the Crystallography Open Database and relaxing it with the learned potential PET-OMat"}, "ground_state": {"method": "r²SCAN+rVV10", "program": "our DFT code", "energy_above_hull_meV_per_atom": 30, "magnetic_order": "none"}, "notes_on_the_results": {"notes": ["Part of Ge 4p lies far down, among the s bands, which pull its lower mark down to −12.7 eV, and can pull its centre too, which comes out at −4.25 eV, so neither is given as a value."]}, "run_times": {"this_property": ["Our DFT code, r²SCAN+rVV10 single point with density of states (8 atoms, 126 k-points, 1,170-point k-mesh for the density of states): 17 s on 16 vCPUs (AMD EPYC)."]}}